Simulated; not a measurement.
{"material": "amorphous SiO₂/largely crystalline HfO₂ with an oxide layer of 75% Nb and 25% Sc", "family": "dipole layers between amorphous silica and largely crystalline hafnia", "design": {"dopant": "Sc", "codopant": "Nb", "share": 75}, "added_cations_1e14_per_cm2": {"Nb": 5.44, "Sc": 1.81}, "method": "Learned potentials made this structure. NEP89 quenched the two films, and PET-MAD relaxed them, and then, with every mass set to 25 u, melted the middle of the stack at 5000 K, held it at 3200 K for 4.5 ps, cooled it to 1400 K in 9 ps and then to 100 K, and relaxed it. r²SCAN at 500 eV (PAW, Γ point, dipole correction) then relaxed it for up to 12 steps, towards 0.12 eV/Å. Atoms tagged 0 stayed where the potentials put them, and those tagged 2 moved as one body. The undoped stacks' and crystalline oxides' values were calculated beforehand in the DFT code, with the same PAW files. A threshold shift is the vacuum step of a blank, which is the same stack with a layer of HfO₂, less this stack's.", "check_against_measurements": "This method missed its check: for six elements, differences between mean shifts were 0.32 V off, where 0.25 was allowed and predicting no change gives 0.44. That supports a large change's direction, and not its size. The other quantities are unchecked. No measured shift was compared for Nb. Measured with Sc alone, in other stacks: −0.05 V for a whole film of its oxide, with fixed charge taken out (Adachi et al., ECS Transactions 11(4), 157, 2007).", "limits": "There is no silicon channel, gate metal or fixed charge, and the layer was put at the interface by hand. The potentials have no explicit long-range electrostatics. PET-MAD's energies favour large dipoles more than r²SCAN's do, so it probably exaggerates differences between layers. The slab's free faces can set its gap. The melt's height is fixed by an assumed volume for each oxide, which the added thickness mostly repeats.", "note": "This is one small glass. Its step scatters from glass to glass by 0.6 to 1.2 V, depending on the layer, so only the mean of many is a prediction. A state's shares are as the DFT code divides it among the atoms, and another division would give other shares.", "zero_of_the_shifts": "The blank only adds HfO₂ to HfO₂, which should shift nothing, yet its vacuum step lies 0.26 ± 0.05 V from that of the stack with no layer, for an unknown cause. So the zero of these shifts is unsure by about that much, and those from the blank were mostly more negative than the measured ones. This layer's mean shift is negative from the blank and positive from the stack with no layer, so the calculation doesn't show which way it moves a threshold.", "threshold_shift_of_all_cells_V": {"mean": -0.205, "standard_error": 0.066, "cells": 126, "mean_from_the_stack_with_no_layer": 0.056}, "r2SCAN": {"vacuum_step_hafnia_less_silica_eV": -0.899, "slab_gap_eV": 3.342, "highest_filled_state_shares": {"O": 0.94, "Si": 0.0, "Hf": 0.06, "Sc": 0.0, "Nb": 0.0}, "lowest_empty_state_shares": {"O": 0.31, "Si": 0.0, "Hf": 0.04, "Sc": 0.02, "Nb": 0.63}, "threshold_shift_V": -0.776, "largest_force_left_eV_per_angstrom": 0.096, "dopants": {"Nb": {"effective_coordination_number": 4.46, "oxygen_bond_angstrom": 1.897, "share_of_its_oxygens_on_Si": 0.22, "share_of_its_oxygens_on_Hf": 0.56}, "Sc": {"effective_coordination_number": 5.35, "oxygen_bond_angstrom": 2.111, "share_of_its_oxygens_on_Si": 0.18, "share_of_its_oxygens_on_Hf": 0.36}}, "Si_O_Si_bridges": 42, "oxygens_on_one_Si": 12, "O_O_bonds": 0}, "structure_from_the_learned_potentials": {"cell_angstrom": [10.5, 10.5, 30.0], "elements": "O O O Si O O O Si Si Si O O O O Si O O O O O O O O O O Si Si O O O Si Si O Si O O Si O O O Si Si Si O Si O O Si O O O O O O O O Si O Si O O Si Si O Si O Si Si O Si O O O Hf O O Hf O O Hf O O O Hf O O Hf Hf Hf O O Hf Hf O O O Hf Hf O O O O O O O Hf O Hf Hf Hf O O O O O O O Hf O O Hf O O Hf O Hf O O O Hf Hf O Hf O O O O O O O O Hf Hf O O O O O Sc Nb O Nb O O O O O Nb O Nb O O O Nb O Nb O O O Sc", "tags": "10011101101011011000001010011010111000100000101001110010001011000011011122122111111212222111221121222212211112121222111122112111111121211222212111111111111111111111111111", "positions_angstrom": [[1.064, 3.164, 16.462], [8.244, 7.063, 5.337], [1.873, 1.411, 7.156], [2.929, 5.185, 11.38], [0.406, 4.913, 14.484], [2.388, 6.223, 10.296], [1.326, 9.439, 7.426], [7.028, 7.423, 10.343], [9.723, 2.657, 9.747], [7.905, 9.722, 8.633], [6.998, 0.906, 11.901], [9.821, 8.393, 6.616], [7.684, 7.278, 11.827], [7.628, 9.383, 16.54], [4.308, 3.884, 6.546], [1.622, 0.255, 11.974], [5.905, 2.812, 10.022], [9.495, 9.501, 8.962], [7.973, 9.884, 5.422], [5.726, 4.216, 5.822], [7.394, 2.097, 5.69], [3.8, 10.243, 7.651], [3.097, 10.413, 14.328], [7.485, 3.846, 7.739], [7.503, 6.137, 9.421], [7.238, 3.66, 6.126], [0.405, 1.994, 6.906], [0.328, 2.358, 10.894], [7.318, 3.458, 12.077], [1.698, 5.361, 7.892], [4.593, 7.52, 11.918], [2.68, 9.256, 8.273], [1.66, 4.909, 12.369], [2.051, 9.274, 11.43], [8.352, 1.899, 10.082], [7.784, 0.582, 7.752], [1.443, 4.853, 6.362], [3.001, 4.612, 5.851], [3.572, 3.908, 10.67], [8.394, 4.509, 5.347], [8.338, 4.94, 8.597], [3.43, 1.327, 7.546], [1.965, 6.646, 8.832], [0.536, 7.417, 8.889], [8.076, 0.661, 13.132], [4.382, 4.26, 8.15], [9.358, 4.237, 9.638], [0.031, 8.687, 8.018], [7.431, 8.528, 7.594], [2.219, 9.523, 9.825], [3.529, 8.728, 11.867], [7.741, 1.78, 14.239], [0.649, 3.451, 6.269], [0.347, 5.81, 5.559], [7.214, 9.044, 9.947], [4.195, 2.248, 6.459], [9.213, 5.822, 5.874], [9.158, 5.789, 7.501], [7.081, 2.28, 10.998], [9.852, 1.128, 6.026], [7.836, 9.617, 13.607], [8.526, 9.75, 17.788], [8.248, 0.815, 6.198], [3.086, 7.684, 8.213], [8.273, 8.459, 6.179], [10.147, 2.132, 8.301], [1.569, 4.015, 13.773], [4.461, 3.278, 9.474], [3.798, 1.894, 9.018], [0.56, 1.441, 12.224], [1.012, 8.194, 12.092], [5.407, 7.348, 10.538], [9.215, 1.08, 22.387], [5.292, 9.917, 23.088], [6.055, 4.847, 14.152], [4.018, 2.774, 24.285], [5.491, 6.238, 22.775], [0.245, 2.817, 20.762], [9.556, 7.968, 22.015], [4.473, 4.201, 19.976], [6.766, 1.552, 18.116], [5.876, 9.521, 21.054], [5.456, 2.406, 15.48], [2.911, 7.8, 24.032], [4.807, 2.414, 13.009], [1.123, 4.45, 22.592], [5.385, 2.704, 22.745], [7.845, 1.038, 23.923], [0.454, 6.447, 22.575], [4.95, 6.235, 20.491], [6.948, 4.572, 19.124], [3.098, 0.864, 20.319], [2.671, 4.453, 23.894], [3.472, 9.755, 24.48], [8.902, 3.816, 22.137], [7.177, 6.996, 21.659], [0.053, 2.649, 22.852], [10.168, 1.33, 19.369], [6.09, 8.186, 23.577], [6.94, 6.025, 24.272], [3.877, 4.358, 22.249], [6.405, 4.423, 22.368], [7.155, 7.105, 18.134], [8.805, 9.559, 23.885], [1.217, 8.395, 23.122], [0.709, 7.01, 13.681], [8.306, 2.031, 20.046], [5.873, 8.45, 16.926], [1.292, 4.582, 20.311], [8.066, 7.659, 23.446], [6.691, 7.211, 15.359], [9.214, 2.708, 24.404], [2.84, 2.976, 20.36], [1.54, 2.783, 24.457], [1.641, 6.209, 24.336], [1.195, 0.792, 22.916], [4.503, 3.2, 18.173], [6.504, 7.916, 20.01], [5.185, 5.472, 16.705], [2.179, 9.322, 16.958], [10.302, 9.888, 22.323], [3.945, 7.828, 22.373], [10.396, 10.238, 20.39], [8.715, 4.038, 20.155], [6.229, 0.095, 24.663], [2.44, 2.902, 17.839], [4.857, 8.182, 18.806], [1.257, 2.432, 13.369], [0.466, 6.26, 16.892], [3.29, 7.695, 20.256], [6.542, 0.872, 20.047], [1.79, 7.568, 18.881], [7.977, 4.351, 23.77], [7.542, 9.622, 19.15], [6.508, 0.976, 22.358], [2.064, 6.307, 21.162], [2.679, 7.088, 14.208], [6.739, 2.79, 24.253], [9.37, 6.084, 23.782], [3.895, 0.978, 22.409], [4.096, 6.066, 24.294], [10.203, 4.519, 16.558], [2.77, 1.174, 24.056], [10.083, 3.892, 18.577], [5.483, 7.692, 13.253], [8.186, 4.594, 16.375], [5.507, 2.606, 20.662], [2.696, 9.509, 20.674], [4.66, 6.208, 14.678], [0.818, 8.016, 17.433], [0.788, 8.342, 15.197], [5.218, 1.531, 17.143], [9.641, 0.828, 12.691], [2.584, 4.816, 18.786], [9.202, 7.058, 14.016], [10.056, 5.549, 20.653], [9.355, 0.616, 17.716], [7.542, 7.776, 13.702], [4.624, 0.647, 19.164], [6.33, 3.099, 13.734], [5.121, 10.258, 16.601], [9.67, 8.584, 18.019], [4.263, 7.883, 15.864], [6.836, 5.38, 17.396], [4.02, 6.0, 12.249], [2.756, 8.879, 15.222], [1.679, 1.305, 18.846], [2.998, 3.968, 14.489], [3.252, 1.669, 16.532], [3.531, 1.956, 14.536]]}, "structure_after_r2SCAN": {"cell_angstrom": [10.5, 10.5, 30.0], "elements": "O O O Si O O O Si Si Si O O O O Si O O O O O O O O O O Si Si O O O Si Si O Si O O Si O O O Si Si Si O Si O O Si O O O O O O O O Si O Si O O Si Si O Si O Si Si O Si O O O Hf O O Hf O O Hf O O O Hf O O Hf Hf Hf O O Hf Hf O O O Hf Hf O O O O O O O Hf O Hf Hf Hf O O O O O O O Hf O O Hf O O Hf O Hf O O O Hf Hf O Hf O O O O O O O O Hf Hf O O O O O Sc Nb O Nb O O O O O Nb O Nb O O O Nb O Nb O O O Sc", "tags": "10011101101011011000001010011010111000100000101001110010001011000011011122122111111212222111221121222212211112121222111122112111111121211222212111111111111111111111111111", "positions_angstrom": [[1.157, 3.442, 16.552], [8.244, 7.063, 5.337], [1.873, 1.411, 7.156], [2.965, 5.23, 11.386], [0.463, 5.063, 14.485], [2.414, 6.245, 10.289], [1.326, 9.439, 7.426], [7.06, 7.441, 10.368], [9.725, 2.663, 9.745], [7.905, 9.722, 8.633], [7.011, 0.978, 11.941], [9.821, 8.393, 6.616], [7.731, 7.35, 11.849], [7.666, 9.736, 16.6], [4.308, 3.884, 6.546], [1.651, 0.324, 11.978], [5.907, 2.825, 10.035], [9.495, 9.501, 8.962], [7.973, 9.884, 5.422], [5.726, 4.216, 5.822], [7.394, 2.097, 5.69], [3.8, 10.243, 7.651], [3.196, 10.626, 14.305], [7.485, 3.846, 7.739], [7.524, 6.145, 9.443], [7.238, 3.66, 6.126], [0.405, 1.994, 6.906], [0.339, 2.381, 10.882], [7.378, 3.542, 12.045], [1.698, 5.361, 7.892], [4.629, 7.582, 11.944], [2.68, 9.256, 8.273], [1.688, 4.932, 12.34], [2.097, 9.345, 11.44], [8.35, 1.916, 10.086], [7.784, 0.582, 7.752], [1.443, 4.853, 6.362], [3.001, 4.612, 5.851], [3.61, 3.948, 10.68], [8.394, 4.509, 5.347], [8.338, 4.94, 8.597], [3.43, 1.327, 7.546], [1.965, 6.646, 8.832], [0.536, 7.417, 8.889], [8.1, 0.755, 13.164], [4.382, 4.26, 8.15], [9.367, 4.243, 9.628], [0.031, 8.687, 8.018], [7.431, 8.528, 7.594], [2.238, 9.548, 9.828], [3.584, 8.81, 11.879], [7.796, 1.908, 14.246], [0.649, 3.451, 6.269], [0.347, 5.81, 5.559], [7.213, 9.062, 9.946], [4.195, 2.248, 6.459], [9.213, 5.822, 5.874], [9.158, 5.789, 7.501], [7.096, 2.329, 11.013], [9.852, 1.128, 6.026], [7.846, 9.714, 13.659], [8.61, 10.085, 17.824], [8.248, 0.815, 6.198], [3.086, 7.684, 8.213], [8.273, 8.459, 6.179], [10.147, 2.132, 8.301], [1.568, 4.096, 13.762], [4.464, 3.281, 9.48], [3.798, 1.894, 9.018], [0.572, 1.5, 12.237], [1.078, 8.258, 12.114], [5.441, 7.364, 10.569], [9.296, 1.44, 22.416], [5.372, 10.277, 23.117], [6.154, 5.054, 14.144], [4.098, 3.134, 24.314], [5.571, 6.597, 22.804], [0.332, 3.168, 20.793], [9.632, 8.334, 22.041], [4.576, 4.56, 19.994], [6.872, 1.804, 18.138], [5.97, 9.871, 21.084], [5.572, 2.663, 15.515], [2.991, 8.16, 24.06], [4.902, 2.59, 13.039], [1.204, 4.81, 22.621], [5.465, 3.064, 22.774], [7.925, 1.397, 23.952], [0.534, 6.806, 22.604], [5.033, 6.598, 20.512], [7.057, 4.938, 19.122], [3.188, 1.197, 20.365], [2.751, 4.813, 23.923], [3.552, 10.115, 24.509], [8.979, 4.167, 22.166], [7.254, 7.353, 21.686], [0.133, 3.008, 22.881], [10.266, 1.672, 19.4], [6.171, 8.546, 23.606], [7.02, 6.385, 24.301], [3.958, 4.717, 22.278], [6.486, 4.783, 22.397], [7.221, 7.449, 18.159], [8.885, 9.918, 23.914], [1.297, 8.755, 23.151], [0.782, 7.161, 13.762], [8.401, 2.391, 20.056], [5.928, 8.784, 16.954], [1.388, 4.937, 20.344], [8.146, 8.019, 23.475], [6.81, 7.412, 15.443], [9.294, 3.067, 24.434], [2.929, 3.316, 20.359], [1.62, 3.143, 24.486], [1.722, 6.569, 24.365], [1.275, 1.151, 22.946], [4.628, 3.511, 18.204], [6.602, 8.266, 20.037], [5.254, 5.733, 16.745], [2.28, 9.585, 16.925], [10.383, 10.247, 22.352], [4.025, 8.187, 22.402], [10.474, 10.587, 20.416], [8.806, 4.395, 20.188], [6.309, 0.454, 24.692], [2.563, 3.219, 17.9], [4.946, 8.549, 18.826], [1.193, 2.526, 13.383], [0.594, 6.533, 16.85], [3.364, 8.035, 20.269], [6.643, 1.22, 20.094], [1.849, 7.905, 18.888], [8.057, 4.711, 23.799], [7.682, 9.955, 19.22], [6.588, 1.336, 22.387], [2.141, 6.668, 21.191], [2.752, 7.23, 14.296], [6.819, 3.15, 24.282], [9.45, 6.443, 23.811], [3.975, 1.338, 22.438], [4.176, 6.425, 24.323], [10.3, 4.791, 16.594], [2.851, 1.534, 24.085], [10.198, 4.27, 18.628], [5.53, 7.77, 13.277], [8.289, 4.889, 16.407], [5.604, 2.959, 20.688], [2.775, 9.844, 20.698], [4.729, 6.388, 14.746], [0.897, 8.302, 17.409], [0.882, 8.598, 15.17], [5.308, 1.827, 17.202], [9.66, 0.867, 12.699], [2.742, 5.175, 18.845], [9.273, 7.205, 14.07], [10.146, 5.898, 20.696], [9.463, 0.939, 17.75], [7.597, 7.868, 13.728], [4.717, 0.989, 19.216], [6.42, 3.286, 13.742], [5.141, 10.561, 16.614], [9.746, 8.889, 17.966], [4.394, 8.152, 15.822], [6.937, 5.728, 17.385], [4.017, 6.082, 12.271], [2.854, 9.103, 15.209], [1.778, 1.628, 18.895], [2.998, 4.057, 14.476], [3.346, 1.963, 16.596], [3.657, 2.134, 14.6]]}, "run_times": ["melt and quench of 2 cells with the learned potential PET-MAD, 64 runs (170 atoms): 2,147 to 6,907 s each on 4 vCPUs (AMD EPYC, Intel Xeon).", "r²SCAN relaxation, 126 runs (170 atoms): 148 to 974 s each on 16 vCPUs (AMD EPYC, Intel Xeon).", "HSE06 single point, 4 runs (170 atoms): 543 to 800 s each on 16 vCPUs (AMD EPYC, Intel Xeon)."]}